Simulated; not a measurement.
{"material": "CaGe₂ on 4H-SiC(000-1)", "family": "contacts to silicon carbide", "design": {"semiconductor": "4H-SiC", "face": "(000-1)", "contact": "CaGe2"}, "name": "CaGe₂ on 4H-SiC(000-1)", "semiconductor": "4H-SiC", "semiconductor_face": "(000-1)", "contact": "CaGe2", "contact_structure": "CaSi₂ type", "contact_space_group": "R-3m", "spin": "none, so any magnetic order is left out", "terminating_element": null, "segregated_element": null, "method": "Periodic cells of alternating semiconductor and contact, each with two interfaces and its own orientation of the contact, which takes the strain. The learned potential PET-MAD chose each cell's endings and arrangement. Our DFT code then relaxed all but the semiconductor's middle in r²SCAN (PAW, 480 eV). A barrier joins r²SCAN's Fermi level to the bulk's HSE06 band edges through the electrostatic potential in that middle, with spin–orbit coupling in the valence edge. It is the named face's, and the interface energy is the mean of that face's and the opposite one's. The interface energy is against the bulk semiconductor and the strained contact, whose strain energy is the learned potential's, at the chemical potentials given, which are in the middle of any range that is left free, and against the pure element for any added atoms. That with no reservoir has each cell at the potentials that favour it least, of those that the two crystals allow. A relaxation has settled once its forces are under 0.12 eV/Å and the next step promises under 0.03 eV, or once they are under 0.35 eV/Å and two steps have gained under 0.03 eV.", "check_against_measurements": {"summary": "This method failed its comparison with measurements on such contacts. Against 8 published barriers of cleanly laid or reacted contacts on bare 6H-SiC, it was 0.39 eV off (root mean square), and 0.18 eV too high on average. Seven more, on oxygen-covered 3C-SiC, were 0.71 eV too low. Over all 15, the difference between two contacts was 0.51 eV off, which is worse than the 0.41 eV of predicting none, and had the right sign in only 12 of 23 pairs that differ by 0.2 eV or more. Most compounds, and interface energies, are unchecked. The calculated gaps are 0.11 to 0.14 eV under the measured ones in Hara's thesis (Kyoto University). So these values are this method's, and aren't known to be a real contact's.", "properties": {}}, "notes": ["with one cell, the barrier is that of the arrangement found, and another search could give a different one", "on this polar face the barrier is rough, as the potential's slope in the semiconductor's middle is followed in a straight line to the face", "every interface is clean and at 0 K; the search lets the outer 3 to 4 Å of each crystal mix, which for a reactive metal can take up most or all of the contact, as that may be only 11 Å thick", "the search is short and can miss the lowest arrangement, and the barriers have no image lowering or band bending", "the k-mesh is shifted to leave out the zone's centre, so states at a band's very edge aren't sampled; a negative barrier means that the Fermi level lies in the band, and its size is rough", "VASP supplied the band edges' small steps from the k-mesh to the true extrema, and the spin–orbit shift", "the search could add or remove outer atoms, so the element that meets the contact needn't be the one that usually ends this face"], "caution": "Some of these results are doubtful; see the notes after them.", "electron_barrier_eV": 2.92, "hole_barrier_eV": 0.22, "hse06_band_gap_eV": 3.14, "interface_energy_J_per_m2": 1.47, "interface_energy_with_no_reservoir_J_per_m2": 1.64, "values_are": "means over the cells", "cells_without_a_result": 0, "barrier_standard_error_eV": 0.27, "barrier_standard_error_is": "from the 0.27 eV by which such a contact's cells usually scatter", "chemical_potentials_against_the_elements_eV": {"Si": -0.36, "C": -0.36, "Ca": -0.83, "Ge": -0.42}, "cells": [{"contact_face": "(0001)", "contact_strains_percent": [1.7, 1.7], "area_angstrom2": 57.4, "formula": "C63Ca17Ge31Si63", "electron_barrier_eV": 2.92, "hole_barrier_eV": 0.22, "interface_energy_J_per_m2": 1.47, "rough_electron_barrier_at_the_opposite_face_eV": 0.98, "k_mesh": [4, 4, 1], "largest_force_eV_per_angstrom": 0.107, "relaxation_settled": true, "thickest_mixed_layer_angstrom": 0.0, "contact_atoms": 48, "contact_atoms_over_3.6_angstrom_from_the_semiconductors": 37, "structure_from_the_learned_potential": {"lattice_angstrom": [[6.152, 5.327, 0.0], [-7.689, 2.664, 0.0], [3.073, 1.753, 42.64]], "species": ["Ca", "Ca", "Ca", "Ca", "Ge", "Ge", "Ge", "Ge", "Ge", "Ge", "Ge", "Si", "Si", "Si", "Si", "Si", "Si", "Si", "C", "C", "C", "C", "C", "C", "C", "Si", "Si", "Si", "Si", "Si", "Si", "Si", "C", "C", "C", "C", "C", "C", "C", "Si", "Si", "Si", "Si", "Si", "Si", "Si", "C", "C", "C", "C", "C", "C", "C", "Si", "Si", "Si", "Si", "Si", "Si", "Si", "C", "C", "C", "C", "C", "C", "C", "Si", "Si", "Si", "Si", "Si", "Si", "Si", "C", "C", "C", "C", "C", "C", "C", "Si", "Si", "Si", "Si", "Si", "Si", "Si", "C", "C", "C", "C", "C", "C", "C", "Si", "Si", "Si", "Si", "Si", "Si", "Si", "C", "C", "C", "C", "C", "C", "C", "Si", "Si", "Si", "Si", "Si", "Si", "Si", "C", "C", "C", "C", "C", "C", "C", "Si", "Si", "Si", "Si", "Si", "Si", "Si", "C", "C", "C", "C", "C", "C", "C", "Ca", "Ca", "Ca", "Ca", "Ca", "Ge", "Ge", "Ge", "Ge", "Ge", "Ge", "Ge", "Ge", "Ca", "Ca", "Ca", "Ca", "Ge", "Ge", "Ge", "Ge", "Ge", "Ge", "Ge", "Ge", "Ca", "Ca", "Ca", "Ca", "Ge", "Ge", "Ge", "Ge", "Ge", "Ge", "Ge", "Ge"], "cartesian_positions_angstrom": [[-3.715, 3.924, -15.175], [0.002, 2.826, -15.175], [-0.903, 6.59, -15.175], [3.073, 5.335, -14.752], [-6.153, 3.556, -13.748], [-3.078, 5.748, -12.881], [-1.893, 2.452, -12.882], [0.365, 5.124, -12.884], [2.022, 3.12, -12.698], [5.519, 5.518, -12.694], [-4.458, 2.026, -12.698], [0.03, 5.303, -10.431], [-1.575, 2.657, -10.43], [-3.064, 5.37, -10.43], [1.582, 2.685, -10.38], [-0.034, 0.03, -10.378], [-4.618, 2.622, -10.379], [3.078, 5.332, -10.345], [-6.15, 3.555, -9.82], [-1.51, 6.222, -9.809], [-3.092, 3.576, -9.809], [-0.008, 3.529, -9.81], [3.103, 3.561, -9.72], [1.531, 6.193, -9.719], [-1.554, 0.911, -9.719], [-1.53, 6.219, -7.889], [-3.081, 3.559, -7.889], [-0.002, 3.548, -7.89], [-6.151, 3.555, -7.888], [3.086, 3.557, -7.843], [1.536, 6.208, -7.843], [-1.545, 0.897, -7.843], [-1.538, 4.442, -7.276], [-0.003, 7.11, -7.259], [0.005, 1.78, -7.26], [-4.615, 4.437, -7.259], [4.624, 4.443, -7.248], [-3.083, 1.786, -7.247], [1.534, 4.432, -7.248], [0.003, 1.779, -5.354], [1.535, 4.437, -5.349], [-4.614, 4.438, -5.354], [4.619, 4.441, -5.349], [-3.078, 1.783, -5.348], [-1.537, 4.442, -5.363], [-0.002, 7.107, -5.354], [-6.152, 3.553, -4.724], [3.077, 3.552, -4.726], [-3.074, 3.557, -4.725], [-1.536, 6.214, -4.725], [-1.537, 0.891, -4.726], [-0.003, 3.553, -4.725], [1.536, 6.216, -4.726], [-6.152, 3.552, -2.832], [3.076, 3.552, -2.832], [-3.076, 3.552, -2.832], [-1.538, 6.215, -2.832], [-1.538, 0.888, -2.832], [0.0, 3.552, -2.832], [1.538, 6.215, -2.832], [-4.614, 2.664, -2.209], [-3.076, 5.327, -2.209], [-1.538, 2.664, -2.209], [0.0, 5.327, -2.209], [0.0, 0.0, -2.209], [1.538, 2.664, -2.209], [3.076, 5.327, -2.209], [-4.614, 2.664, -0.315], [-3.076, 5.327, -0.315], [-1.538, 2.664, -0.315], [0.0, 5.327, -0.315], [0.0, 0.0, -0.315], [1.538, 2.664, -0.315], [3.076, 5.327, -0.315], [-6.152, 3.552, 0.315], [3.076, 3.552, 0.315], [-3.076, 3.552, 0.315], [-1.538, 6.215, 0.315], [-1.538, 0.888, 0.315], [0.0, 3.552, 0.315], [1.538, 6.215, 0.315], [-6.152, 3.552, 2.203], [3.076, 3.552, 2.203], [-3.076, 3.552, 2.203], [-1.538, 6.215, 2.203], [-1.538, 0.888, 2.203], [0.0, 3.552, 2.203], [1.538, 6.215, 2.203], [0.0, 1.776, 2.826], [1.538, 4.44, 2.826], [-4.614, 4.44, 2.826], [4.614, 4.44, 2.826], [-3.076, 1.776, 2.826], [-1.538, 4.44, 2.826], [0.0, 7.103, 2.826], [-0.0, 1.775, 4.73], [1.537, 4.441, 4.727], [-4.615, 4.44, 4.728], [4.615, 4.44, 4.728], [-3.077, 1.773, 4.727], [-1.538, 4.438, 4.728], [0.002, 7.103, 4.727], [-6.151, 3.549, 5.354], [3.073, 3.554, 5.35], [-3.078, 3.547, 5.35], [-1.534, 6.214, 5.35], [-1.539, 0.887, 5.354], [0.0, 3.552, 5.354], [1.537, 6.214, 5.358], [-3.08, 3.54, 7.247], [-1.53, 6.214, 7.247], [3.07, 3.555, 7.247], [-1.542, 0.89, 7.256], [0.005, 3.549, 7.256], [-6.155, 3.544, 7.256], [1.537, 6.213, 7.264], [-3.076, 5.324, 7.814], [1.541, 2.654, 7.858], [6.143, 5.325, 7.858], [-1.534, 2.667, 7.858], [3.073, 5.33, 7.874], [-4.619, 2.656, 7.874], [0.005, 5.322, 7.874], [-3.076, 5.325, 9.698], [1.57, 2.627, 9.779], [-1.526, 2.706, 9.779], [6.105, 5.312, 9.78], [3.103, 5.323, 9.803], [-4.626, 2.685, 9.803], [-0.015, 5.302, 9.802], [-3.081, 3.577, 10.387], [3.102, 3.538, 10.388], [-1.56, 6.194, 10.389], [0.038, 3.531, 10.426], [-6.186, 3.524, 10.426], [-1.543, 0.926, 10.428], [1.537, 6.212, 10.476], [1.625, 4.32, 12.199], [-0.143, 7.084, 12.2], [-3.015, 1.909, 12.201], [0.004, 1.772, 12.267], [-3.077, 5.327, 12.356], [5.332, 4.883, 14.377], [-1.509, 3.587, 14.379], [2.328, 2.17, 14.38], [1.539, 6.21, 14.531], [-6.201, 2.662, 15.481], [-2.282, 1.365, 15.484], [0.786, 3.949, 15.484], [-3.076, 5.322, 15.505], [1.533, 6.208, 17.558], [5.369, 4.891, 17.528], [-1.523, 3.548, 17.53], [2.298, 2.197, 17.529], [-0.775, 5.769, 19.42], [3.071, 4.423, 19.42], [-3.838, 3.099, 19.42], [-0.001, 1.766, 19.426], [-3.076, 5.318, 20.427], [0.762, 3.988, 20.427], [-6.147, 2.659, 20.427], [-2.306, 1.316, 20.427], [2.307, 2.216, 22.346], [-1.547, 3.536, 22.346], [5.388, 4.866, 22.345], [1.536, 6.203, 22.325], [-0.793, 5.737, 24.379], [3.102, 4.417, 24.38], [-3.854, 3.121, 24.38], [-0.002, 1.761, 24.364], [2.244, 2.221, 25.501], [-1.526, 3.477, 25.499], [5.422, 4.912, 25.5], [1.533, 6.2, 25.402]]}, "structure_relaxed_in_r2scan": {"lattice_angstrom": [[6.152, 5.327, 0.0], [-7.689, 2.664, 0.0], [3.063, 1.758, 42.704]], "species": ["Ca", "Ca", "Ca", "Ca", "Ge", "Ge", "Ge", "Ge", "Ge", "Ge", "Ge", "Si", "Si", "Si", "Si", "Si", "Si", "Si", "C", "C", "C", "C", "C", "C", "C", "Si", "Si", "Si", "Si", "Si", "Si", "Si", "C", "C", "C", "C", "C", "C", "C", "Si", "Si", "Si", "Si", "Si", "Si", "Si", "C", "C", "C", "C", "C", "C", "C", "Si", "Si", "Si", "Si", "Si", "Si", "Si", "C", "C", "C", "C", "C", "C", "C", "Si", "Si", "Si", "Si", "Si", "Si", "Si", "C", "C", "C", "C", "C", "C", "C", "Si", "Si", "Si", "Si", "Si", "Si", "Si", "C", "C", "C", "C", "C", "C", "C", "Si", "Si", "Si", "Si", "Si", "Si", "Si", "C", "C", "C", "C", "C", "C", "C", "Si", "Si", "Si", "Si", "Si", "Si", "Si", "C", "C", "C", "C", "C", "C", "C", "Si", "Si", "Si", "Si", "Si", "Si", "Si", "C", "C", "C", "C", "C", "C", "C", "Ca", "Ca", "Ca", "Ca", "Ca", "Ge", "Ge", "Ge", "Ge", "Ge", "Ge", "Ge", "Ge", "Ca", "Ca", "Ca", "Ca", "Ge", "Ge", "Ge", "Ge", "Ge", "Ge", "Ge", "Ge", "Ca", "Ca", "Ca", "Ca", "Ge", "Ge", "Ge", "Ge", "Ge", "Ge", "Ge", "Ge"], "cartesian_positions_angstrom": [[-3.7, 3.903, -15.182], [0.017, 2.817, -15.19], [-0.907, 6.602, -15.177], [3.054, 5.326, -14.759], [-6.129, 3.567, -13.784], [-3.088, 5.742, -12.896], [-1.866, 2.414, -12.883], [0.364, 5.126, -12.876], [2.003, 3.136, -12.708], [5.545, 5.492, -12.688], [-4.442, 2.035, -12.71], [0.017, 5.308, -10.424], [-1.565, 2.656, -10.428], [-3.065, 5.36, -10.432], [1.574, 2.684, -10.391], [-0.034, 0.023, -10.378], [-4.62, 2.626, -10.392], [3.065, 5.33, -10.29], [-6.152, 3.556, -9.812], [-1.52, 6.222, -9.802], [-3.089, 3.568, -9.815], [-0.005, 3.534, -9.806], [3.101, 3.556, -9.732], [1.523, 6.2, -9.726], [-1.557, 0.907, -9.729], [-1.532, 6.218, -7.885], [-3.08, 3.561, -7.893], [-0.004, 3.546, -7.888], [-6.152, 3.554, -7.886], [3.086, 3.558, -7.844], [1.534, 6.21, -7.841], [-1.547, 0.897, -7.842], [-1.539, 4.442, -7.273], [-0.003, 7.109, -7.257], [0.004, 1.777, -7.26], [-4.616, 4.439, -7.261], [4.623, 4.443, -7.248], [-3.083, 1.789, -7.25], [1.534, 4.433, -7.25], [0.003, 1.778, -5.352], [1.534, 4.436, -5.348], [-4.614, 4.438, -5.353], [4.619, 4.44, -5.347], [-3.078, 1.783, -5.348], [-1.538, 4.44, -5.359], [-0.003, 7.107, -5.351], [-6.152, 3.553, -4.73], [3.076, 3.552, -4.733], [-3.075, 3.556, -4.731], [-1.536, 6.214, -4.731], [-1.538, 0.89, -4.733], [-0.003, 3.552, -4.731], [1.537, 6.216, -4.733], [-6.152, 3.552, -2.832], [3.076, 3.552, -2.832], [-3.076, 3.552, -2.832], [-1.538, 6.215, -2.832], [-1.538, 0.888, -2.832], [0.0, 3.552, -2.832], [1.538, 6.215, -2.832], [-4.614, 2.664, -2.209], [-3.076, 5.327, -2.209], [-1.538, 2.664, -2.209], [0.0, 5.327, -2.209], [0.0, 0.0, -2.209], [1.538, 2.664, -2.209], [3.076, 5.327, -2.209], [-4.614, 2.664, -0.315], [-3.076, 5.327, -0.315], [-1.538, 2.664, -0.315], [0.0, 5.327, -0.315], [0.0, 0.0, -0.315], [1.538, 2.664, -0.315], [3.076, 5.327, -0.315], [-6.152, 3.552, 0.315], [3.076, 3.552, 0.315], [-3.076, 3.552, 0.315], [-1.538, 6.215, 0.315], [-1.538, 0.888, 0.315], [0.0, 3.552, 0.315], [1.538, 6.215, 0.315], [-6.152, 3.552, 2.203], [3.076, 3.552, 2.203], [-3.076, 3.552, 2.203], [-1.538, 6.215, 2.203], [-1.538, 0.888, 2.203], [0.0, 3.552, 2.203], [1.538, 6.215, 2.203], [0.0, 1.776, 2.826], [1.538, 4.44, 2.826], [-4.614, 4.44, 2.826], [4.614, 4.44, 2.826], [-3.076, 1.776, 2.826], [-1.538, 4.44, 2.826], [0.0, 7.103, 2.826], [-0.0, 1.774, 4.729], [1.536, 4.44, 4.726], [-4.615, 4.438, 4.726], [4.614, 4.439, 4.727], [-3.078, 1.772, 4.726], [-1.538, 4.437, 4.727], [0.002, 7.102, 4.726], [-6.151, 3.549, 5.35], [3.073, 3.554, 5.344], [-3.078, 3.547, 5.344], [-1.534, 6.214, 5.344], [-1.54, 0.887, 5.35], [0.001, 3.551, 5.35], [1.538, 6.214, 5.354], [-3.079, 3.541, 7.237], [-1.53, 6.214, 7.237], [3.07, 3.555, 7.237], [-1.541, 0.89, 7.248], [0.005, 3.549, 7.248], [-6.155, 3.544, 7.247], [1.537, 6.212, 7.256], [-3.076, 5.324, 7.809], [1.542, 2.655, 7.853], [6.144, 5.324, 7.853], [-1.536, 2.668, 7.853], [3.074, 5.33, 7.868], [-4.618, 2.657, 7.868], [0.005, 5.323, 7.869], [-3.076, 5.326, 9.676], [1.574, 2.63, 9.759], [-1.528, 2.709, 9.76], [6.106, 5.309, 9.759], [3.106, 5.318, 9.782], [-4.623, 2.692, 9.781], [-0.021, 5.302, 9.783], [-3.08, 3.581, 10.39], [3.106, 3.536, 10.39], [-1.563, 6.193, 10.391], [0.034, 3.533, 10.42], [-6.182, 3.527, 10.418], [-1.542, 0.922, 10.42], [1.538, 6.212, 10.467], [1.617, 4.337, 12.13], [-0.119, 7.087, 12.127], [-3.028, 1.887, 12.127], [-0.001, 1.772, 12.161], [-3.071, 5.326, 12.305], [5.35, 4.888, 14.4], [-1.519, 3.572, 14.401], [2.317, 2.188, 14.403], [1.542, 6.203, 14.539], [-6.177, 2.662, 15.49], [-2.279, 1.349, 15.501], [0.775, 3.96, 15.503], [-3.076, 5.328, 15.509], [1.526, 6.204, 17.557], [5.365, 4.885, 17.526], [-1.538, 3.544, 17.526], [2.29, 2.199, 17.524], [-0.774, 5.767, 19.45], [3.074, 4.425, 19.45], [-3.84, 3.098, 19.449], [0.002, 1.768, 19.455], [-3.078, 5.316, 20.464], [0.763, 3.989, 20.464], [-6.15, 2.657, 20.463], [-2.304, 1.319, 20.463], [2.308, 2.217, 22.395], [-1.533, 3.535, 22.389], [5.398, 4.873, 22.388], [1.548, 6.208, 22.368], [-0.802, 5.736, 24.427], [3.103, 4.416, 24.432], [-3.856, 3.13, 24.434], [-0.012, 1.758, 24.378], [2.224, 2.221, 25.546], [-1.522, 3.469, 25.544], [5.428, 4.92, 25.544], [1.534, 6.205, 25.43]]}}], "notes_on_the_results": {"notes": ["at hole barriers under 0.48 eV the Fermi level is inside r²SCAN's own valence band, whose holes may hold the barrier up", "the search could add or remove atoms at the chemical potentials given, as if from a reservoir, and the interface energy includes what that gained; had the two crystals been their only source, with pure elements left over, the same cells would give 1.64 J/m², or less if those elements reacted in turn"]}, "run_times": ["structure search with the learned potential PET-MAD (174 atoms): 852 s on 16 vCPUs (AMD EPYC).", "r²SCAN relaxation in our DFT code (174 atoms): 111 s on 16 vCPUs (Intel Xeon).", "r²SCAN single point in our DFT code (174 atoms): 527 s on 16 vCPUs (AMD EPYC)."]}